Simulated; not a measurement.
{"step": "Al(CH3CH(CH2)CH3)(Cp)* → Al(CH3CH(CH2)CH3)* + (Cp)*", "abbreviations": {"CH3CH(CH2)CH3": "isobutyl, C4H9", "Cp": "cyclopentadienyl, C5H5"}, "face": "CoAl(110)", "about": "Part of a network of reactions for the thermal atomic layer deposition of CoAl on itself. The slab was cut from the crystal at rev-vdW-DF2's lattice (a = 2.839 Å), and is 6.2 Å thick, with its lowest 50% of atoms held and Al and Co outermost. It's the face that NiAl and RhAl have lowest in rev-vdW-DF2, and its surface energy is 5% above that of CoAl's own lowest, (210), at the middle of the film's range of chemical potentials. In rev-vdW-DF2's tests of this slab with Cl, CO and an adatom, a finer k-mesh than the energies' moved an energy of adsorption by up to 0.02 eV (0.8%), a wider cell (where the site was the same) by 0.006 eV (0.3%), and more held layers by 0.04 eV (1.9%), where the percentages are of those energies' mean size. The clean slab has no moment in rev-vdW-DF2, but r²SCAN+rVV10 has a magnetic state that is 41 meV an atom lower, which isn't used.", "method": "Plane-wave PAW DFT in our DFT code. rev-vdW-DF2 made the structures and vibrations, from starts that learned potentials proposed, and r²SCAN+rVV10, optB88-vdW and RPBE are single points on those structures. optB88-vdW is close kin to rev-vdW-DF2, so their agreement shows little, and RPBE has no dispersion, so it binds large fragments too weakly. A star marks what is adsorbed. Each fragment is alone in its cell on a clean face, where a film that grows is crowded and rough. Energies are electronic, with no zero-point energy unless they say so. The slab is Al56Co56, with its lowest 56 atoms held, in a cell of 1.60 nm² by 25 Å, with a dipole correction. Its k-mesh is 2×2 shifted for structures and 2×2 shifted for energies, which are extrapolated from a Gaussian smearing of 0.2 eV. Each energy had a search for lower electronic states. rev-vdW-DF2's also tested for a magnet, and the other methods have spin only where it found one. Wavenumbers are with the slab held still, so by the reduced mass the stretch of a bond to one of its atoms is too low, by up to about half where that atom is much the lighter. Reactants and products are each at their lowest found, and apart, from runs that aren't among those timed here. Atoms count as bonded within 1.22 times the sum of their covalent radii plus 0.1 Å, and hollows of different stacking aren't told apart.", "search": "The learned potential PET-MAD began 32 scans, and refined the lowest, which it also tried at 24 other places. Another learned potential climbed from 32 copies of the lowest tops. DFT tried 4 of the lowest paths, and a lower one may exist. Moves between sites and conformers are taken to be faster than the step. One calculator jumped between all these structures, which is the likely cause of any warning on its trajectory's energy.", "known_errors": ["Against 15 barriers of small molecules on Ru, Rh, Ir and NiAl, derived from measurements (three are those of functionals that match molecular beams, one of them RPBE), the mean absolute error was 0.41 eV (46% of the mean size) in rev-vdW-DF2, 0.50 (55%) in r²SCAN+rVV10, 0.35 (39%) in optB88-vdW and 0.16 (18%) in RPBE. On average rev-vdW-DF2 put the 7 from the gas 0.56 eV (77%) too low, the 5 splittings on the surface 0.29 eV (31%) too low and the 3 recombinations 0.28 eV (22%) too high. In rev-vdW-DF2, 29 differences between them of over 0.2 eV (0.87 on average) were 58% off, and 86% had the right sign. So rev-vdW-DF2 missed our pass mark (0.2 eV and 25%, with differences under 50% off and 85% right in sign). RPBE met it. Trends between faces are barely tested. No measured case had a halogen, a precursor or a large ligand, or was on Mo or a silicide.", "In all 26 whole reactions that were checked against tabulated enthalpies (of metal halides, carbonyls and RuO₄), all four methods put the way from the gaseous precursor to the film too far uphill, by a mean 1.6 to 1.9 eV a molecule (47% to 57% of the mean size). Their spread doesn't show this error, and how it's shared among the steps is unknown.", "A random 162 steps were searched again on PET-MAD alone, about three times as hard and from another seed. In rev-vdW-DF2 its top was over 0.1 eV lower (about 14% of a typical barrier) in 24, and that much higher in 11. Only 10 of the lower ones were converged saddles that lead to the products, and those were at most 0.5 eV lower.", "As a test of the program alone, VASP made r²SCAN+rVV10 single points on the same structures for 1099 steps of smaller fragments without spin. Its barriers differed from our DFT code's by a mean 0.004 eV (0.6% of their mean size), and by at most 0.03."], "outcome": "The top is a saddle that was converged on DFT's forces, with a negative curvature along its mode. DFT relaxations from its two sides gave the structures before and after it. Those could stop at 0.05 eV/Å, so either may be a shelf and no true minimum.", "top_above_the_reactants_eV": {"rev-vdW-DF2": 0.41, "r²SCAN+rVV10": 0.53, "optB88-vdW": 0.35, "RPBE": 0.31, "range": "0.22 eV, 55% of their mean size (0.18 eV without RPBE)"}, "reaction_energy_eV": {"rev-vdW-DF2": 0.15, "r²SCAN+rVV10": 0.21, "optB88-vdW": 0.13, "RPBE": -0.02, "range": "0.23 eV, 180% of their mean size (0.08 eV without RPBE)", "signs": "too near zero to tell"}, "rates": {"about": "By transition-state theory, at kT/h over the highest in free energy of the top and the two sides, with no tunnelling, diffusion or count of equivalent paths. Where two fragments meet, a constant is per site, and is to be multiplied by both coverages. The adsorbate's atoms vibrate harmonically on a rigid slab, with imaginary modes and those under 50 cm⁻¹ raised to that, which understates the entropy of what is loosely bound.", "°C": [200, 300, 400], "forward": {"rev-vdW-DF2_zero_point_change_to_the_top_eV": -0.01, "rev-vdW-DF2_prefactor_over_the_top_at_300_°C_per_s": "1.3e+13", "log10_rate_constant_per_s": {"rev-vdW-DF2": [8.8, 9.6, 10.2], "r²SCAN+rVV10": [7.5, 8.5, 9.3], "optB88-vdW": [9.4, 10.1, 10.6], "RPBE": [9.9, 10.5, 10.9], "range": [2.4, 2.0, 1.6], "range_without_RPBE": [1.9, 1.6, 1.3]}}, "backward": {"rev-vdW-DF2_zero_point_change_to_the_top_eV": 0.01, "rev-vdW-DF2_prefactor_over_the_top_at_300_°C_per_s": "2.8e+12", "log10_rate_constant_per_s": {"rev-vdW-DF2": [9.6, 10.1, 10.5], "r²SCAN+rVV10": [8.9, 9.5, 10.0], "optB88-vdW": [10.1, 10.5, 10.8], "RPBE": [8.9, 9.5, 9.9], "range": [1.2, 1.0, 0.9], "range_without_RPBE": [1.2, 1.0, 0.8]}}}, "in_rev-vdW-DF2": {"apart": {"Al(CH3CH(CH2)CH3)(Cp)*": "Al to 2 Al and 2 Co; C to 1 Al and 1 Co (×2); C to 1 Co (×2); C to 1 Al", "Al(CH3CH(CH2)CH3)*": "Al to 2 Al and 2 Co", "(Cp)*": "C to 1 Al; C to 1 Co (×2); C to 1 Al and 1 Co (×2)"}, "along_the_path": {"before": {"eV_against_the_top_on_the_structures_mesh": -0.4, "parting_Al1–C19_Å": 2.24, "bonded": "Al to 2 Al and 2 Co; C to 1 Al and 1 Co (×2); C to 1 Co (×2); C to 1 Al"}, "top": {"eV_against_the_top_on_the_structures_mesh": 0.0, "parting_Al1–C19_Å": 2.74, "bonded": "Al to 2 Al and 2 Co; C to 1 Co (×2); C to 1 Al and 1 Co"}, "after": {"eV_against_the_top_on_the_structures_mesh": -0.16, "parting_Al1–C19_Å": 2.96, "bonded": "Al to 2 Al and 2 Co; C to 1 Co (×2); C to 1 Al and 1 Co"}}, "at_the_top": {"bonds_to_the_slab_Å": {"Al1–Co(s)": [2.39, 2.39], "Al1–Al(s)": [2.73, 2.73], "C15–Co(s)": [2.11], "C21–Co(s)": [2.12], "C23–Co(s)": [2.13], "C23–Al(s)": [2.35]}, "own_bonds_Å": {"Al1–C2": 1.99, "C2–C5": 1.54, "C5–C7": 1.53, "C5–C11": 1.53, "C15–C17": 1.44, "C17–C19": 1.41, "C19–C21": 1.47, "C15–C23": 1.49, "C21–C23": 1.45}, "bader_charge_e": 0.1, "bader_charges_e": {"Al1": 1.61, "C2": -0.68, "C5": 0.09, "C7": 0.02, "C11": 0.01, "C15": -0.17, "C17": -0.09, "C19": -0.27, "C21": -0.15, "C23": -0.34}, "work_function_eV": {"clean": 5.01, "with_it": 4.42}, "d_band_centre_of_the_bonded_atoms_when_clean_eV": -0.72, "largest_move_of_a_slab_atom_Å": 0.17, "wavenumbers_cm-1": "135i 43 52 74 94 109 114 125 150 172 198 229 254 280 295 308 351 367 481 553 558 585 633 683 734 781 787 797 807 874 879 895 934 940 943 953 991 1005 1013 1035 1037 1154 1160 1179 1215 1246 1285 1289 1315 1334 1347 1364 1381 1391 1428 1436 1448 1455 2874 2899 2904 2917 2937 2968 2976 2993 2994 2999 3050 3075 3094 3108", "structure_Å": "Al1 0.00 0.00 1.75; C2 -0.12 0.60 3.65; H3 0.06 1.69 3.61; H4 0.75 0.17 4.19; C5 -1.42 0.32 4.43; H6 -1.26 0.64 5.48; C7 -2.59 1.14 3.88; H8 -3.51 0.98 4.47; H9 -2.36 2.22 3.87; H10 -2.82 0.85 2.83; C11 -1.77 -1.17 4.45; H12 -2.67 -1.36 5.05; H13 -1.96 -1.54 3.43; H14 -0.95 -1.77 4.88; C15 3.36 -3.20 1.93; H16 4.34 -3.42 2.35; C17 2.63 -2.05 2.37; H18 3.10 -1.12 2.70; C19 1.26 -2.33 2.46; H20 0.56 -1.81 3.12; C21 1.04 -3.71 2.03; H22 0.22 -4.30 2.45; C23 2.35 -4.29 1.79; H24 2.58 -5.29 2.17; Al(s) -1.17 1.62 -0.11; Al(s) 1.18 -1.69 -0.02; Co(s) -1.13 -0.86 -0.17; Co(s) 1.17 0.77 -0.18; Co(s) 3.52 -2.51 -0.06; Co(s) 1.23 -4.17 -0.03; Al(s) 3.54 -5.04 -0.11"}}, "notes": ["Whatever has over nine atoms other than H is in a wider cell than the rest. Each energy is taken against its own cell's clean slab."], "doubts": ["Some of these results are doubtful; see the notes after them."], "notes_on_the_results": {"doubts": ["Al(CH3CH(CH2)CH3)(Cp)* had the program's warning on its electronic state: unconfirmed nonmagnetic state.", "Al(CH3CH(CH2)CH3)(Cp)* has a ring that lies on the slab, and holds its Al by only one carbon, so it's well on the way to splitting."]}, "run_times": ["a search for a fragment's poses with the learned potential PET-MAD (136 atoms): 2,175 s on 16 vCPUs (AMD EPYC).", "a search for a step's saddles with the learned potential PET-MAD (136 atoms): 2,272 s on 16 vCPUs (AMD EPYC).", "rev-vdW-DF2 search for a saddle and its ends in our DFT code, with the learned potential PET-MAD choosing the steps, 2 runs (136 atoms): 854 to 1,616 s each on 16 vCPUs (AMD EPYC).", "rev-vdW-DF2 relaxation of a slab in our DFT code (112 atoms): 90 s on 16 vCPUs (AMD EPYC).", "rev-vdW-DF2 single point on a slab in our DFT code, with a search for lower electronic states, 3 runs (112 to 136 atoms): 39 to 2,233 s each on 16 vCPUs (AMD EPYC).", "r²SCAN+rVV10 single point on a slab in our DFT code, with a search for lower electronic states, 2 runs (112 to 136 atoms): 146 to 229 s each on 16 vCPUs (AMD EPYC).", "optB88-vdW single point on a slab in our DFT code, with a search for lower electronic states, 2 runs (112 to 136 atoms): 45 to 59 s each on 16 vCPUs (AMD EPYC).", "RPBE single point on a slab in our DFT code, with a search for lower electronic states, 2 runs (112 to 136 atoms): 37 to 57 s each on 16 vCPUs (AMD EPYC).", "searches for saddles and their ends with a learned potential, and not DFT (136 atoms): 12 s on one shared H100.", "rev-vdW-DF2 force constants of an adsorbate by finite differences in our DFT code, 4 runs (136 atoms): 1,137 to 1,618 s each on 16 vCPUs (AMD EPYC)."]}